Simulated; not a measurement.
{"formula": "La2MgPtO6", "space_group": "P2_1/c", "property": "relaxed structure and formation energy", "method": {"name": "r²SCAN", "program": "our DFT code", "known_error": "On oxides and halides in our tests, it missed measured formation enthalpies by 0.07 eV per atom and volumes by 1% on average. Its competing phases and elements may have used one too. Put on one zero, their energies agreed within 0.13 meV per atom in nine of ten, but about one magnetic run in fifty ended in another state."}, "notes": ["A learned potential took the relaxation's first steps, and DFT finished it. No distortion of lower symmetry was looked for, except any that an order of spins or orbitals brings, so the crystal may be unstable against one.", "The values with spin–orbit coupling rest on a further run, with no atom moved. All the others leave it out. In our tests on six compounds, our DFT code and VASP differed by 0.01 eV per atom on average in the coupling's effect on the formation energy.", "The hull is built from a list of measured and predicted phases of these elements, in the same method. Most of those were relaxed by a learned potential and then loosely by DFT, which in a few left the potential's cell as it was.", "In our tests the cohesive energies of 22 transition metals missed by 0.4 eV per atom on average, and a compound carries its elements' errors in proportion.", "A label such as O1 counts that element's sites, in the structure's order.", "The formation energy is relative to double hcp La, hcp Mg, fcc Pt and O₂ molecules.", "Our list of phases has no other structure of this formula, so none was compared.", "In our tests on compounds of Rh, Ir, Pd, Pt or Au with oxygen or a halogen, the gap in r²SCAN was typically 30 to 50% narrower than HSE06's, which may itself be too wide."], "structure": {"cell": {"a": 5.589, "b": 5.642, "c": 9.692, "beta": 125.23}, "sites": [["La", "4e", 0.2589, 0.0414, 0.7498], ["Mg", "2a", 0, 0, 0], ["Pt", "2d", 0.5, 0, 0.5], ["O", "4e", 0.1695, 0.0187, 0.2519], ["O", "4e", 0.2567, 0.7087, 0.0443], ["O", "4e", 0.3372, 0.2129, 0.0446]], "relaxed_in": "r²SCAN", "before_relaxation": {"source": "a calculated one from the Open Quantum Materials Database", "space_group": "P2_1/c", "cell": {"a": 5.58, "b": 5.639, "c": 9.673, "beta": 125.22}, "sites": [["La", "4e", 0.2599, 0.0437, 0.7497], ["Mg", "2a", 0, 0, 0], ["Pt", "2d", 0.5, 0, 0.5], ["O", "4e", 0.1637, 0.021, 0.2503], ["O", "4e", 0.2563, 0.7093, 0.0466], ["O", "4e", 0.3392, 0.2105, 0.0469]]}}, "values": {"formation_energy_eV_per_atom": -2.753, "energy_above_hull_meV_per_atom": 0, "cohesive_energy_eV_per_atom": 5.98, "band_gap_eV": 2.6, "gap_is_direct": true, "least_direct_gap_eV": 2.6, "density_g_per_cm3": 7.89, "volume_Å3_per_atom": 12.48, "magnetic_order": "none", "formation_energy_with_spin_orbit_eV_per_atom": -2.763, "band_gap_with_spin_orbit_eV": 2.51, "least_direct_gap_with_spin_orbit_eV": 2.51, "dimensions_of_bonding": 3, "is_polar": false, "nearest_neighbours_Å": {"Pt–O": 2.02, "Mg–O": 2.05, "La–O": 2.41}, "neighbours": {"La": "8 O at 2.41 to 2.80 Å [2 more O at 3.20 to 3.22 Å]", "Mg": "6 O (2 at 2.05 and 4 at 2.06 Å) [MgO₆ octahedron]", "Pt": "6 O at 2.02 Å [PtO₆ octahedron]", "O1": "1 Pt at 2.02 Å, 1 Mg at 2.05 Å and 2 La at 2.41 and 2.53 Å", "O2": "1 Pt at 2.02 Å, 1 Mg at 2.06 Å and 3 La (1 at 2.44, 1 at 2.66 and 1 at 2.80 Å)", "O3": "1 Pt at 2.02 Å, 1 Mg at 2.06 Å and 3 La (1 at 2.44, 1 at 2.66 and 1 at 2.80 Å)"}, "shortest_distances_of_other_pairs_Å": {"La–Mg": 3.26, "La–Pt": 3.26, "La–La": 3.9, "Mg–Pt": 3.96}, "lowest_mixture_of_other_formulas": [{"formula": "La5Pt2O12", "space_group": "C2/m", "share_of_atoms": 0.633, "formation_energy_eV_per_atom": -2.721, "structure_is_from": "Alexandria"}, {"formula": "MgO", "space_group": "Fm-3m", "share_of_atoms": 0.2, "formation_energy_eV_per_atom": -2.973, "structure_is_from": "the Materials Project"}, {"formula": "La2Pt2O5", "space_group": "P4_2/m", "share_of_atoms": 0.086, "formation_energy_eV_per_atom": -2.38, "structure_is_by_analogy": true}, {"formula": "La3Pt3O11", "space_group": "Pn-3", "share_of_atoms": 0.081, "formation_energy_eV_per_atom": -2.091, "structure_is_from": "the Materials Project"}], "energy_above_that_mixture_meV_per_atom": -61}, "notes_on_the_results": {"notes": ["Through its 8 O, La shares faces with 1 Mg and 1 Pt, edges with 4 La, 2 Mg and 2 Pt, and corners with 6 La, 1 Mg and 1 Pt. Through its 6 O, Mg shares faces with 2 La, edges with 4 La, and corners with 2 La and 6 Pt. Through its 6 O, Pt shares faces with 2 La, edges with 4 La, and corners with 2 La and 6 Mg.", "The relaxed crystal is itself among the listed phases, one built by analogy with a form of Pr₂MgPtO₆.", "No moments survive from a start with parallel spins.", "The band gap is direct, at the zone-boundary point k = (0.5, 0.5, −0.5). The conduction bands are as low at Γ, to within 0.01 eV. Here k is in the reciprocal axes of the conventional cell."]}, "run_times": {"relaxation_and_ground_state": ["Our DFT code, r²SCAN single point, 2 runs (20 atoms): 6 s (24 k-points) and 12 s (36 k-points, spin-polarised) on 4 vCPUs (AMD EPYC).", "Our DFT code, r²SCAN single point (20 atoms, 150 k-points): 9 s on 16 vCPUs (AMD EPYC).", "Our DFT code, r²SCAN relaxation (20 atoms, 36 k-points, 5 steps): 8 s on 16 vCPUs (AMD EPYC).", "Our DFT code, r²SCAN single point with band energies (20 atoms, 36 k-points, bands at 92 k-points): 10 s on 16 vCPUs (AMD EPYC).", "Our DFT code, r²SCAN single point with band energies (20 atoms, 36 k-points, bands at 10 k-points): 9 s on 4 vCPUs (AMD EPYC).", "Our DFT code, r²SCAN+SOC single point with band energies (20 atoms, 24 k-points, bands at 11 k-points): 18 s on 16 vCPUs (AMD EPYC).", "Together these used 14 vCPU-minutes."]}}